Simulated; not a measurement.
{"title": "Dissociative adsorption, on bare β-Si₃N₄(0001): ZrCp(NMe₂)₃ dissociates at its bond to NMe₂", "sort": "dissociative adsorption", "process": "Steps of this sort occur in chemical vapour and atomic layer deposition. These molecules and this surface are one of many combinations that were calculated for comparison, and need not be a working process.", "equation": "ZrCp(NMe₂)₃ → Zr(C₅H₅)(NMe₂)₂* + NMe₂*", "notation": "A star marks what is bound to the surface. Cp is cyclopentadienyl and NMe₂ is dimethylamido.", "surface": "bare β-Si₃N₄(0001)", "molecules": ["ZrCp(NMe₂)₃, (cyclopentadienyl)tris(dimethylamido)zirconium"], "series": [{"series": "on several surfaces: ZrCp(NMe₂)₃ dissociates at its bond to NMe₂", "what_changes": "the surface", "here": "bare β-Si₃N₄(0001)"}, {"series": "on bare β-Si₃N₄(0001): a precursor of Zr dissociates at its bond to NMe₂", "what_changes": "the rest of the precursor", "here": "ZrCp(NMe₂)₃"}], "method": {"slab": "The slab was cut from the bulk crystal, with five atomic planes. Its lowest layers are held at the bulk's places, and their cut bonds are capped with H. Its top was annealed with the learned potential PET-MAD-S 1.6, and r²SCAN+rVV10 then chose among several forms. The cell has r²SCAN+rVV10's own lattice constants. This is the cleaved face, whose threefold Si and twofold N atoms have states in the gap. The crystal's own narrow channels run straight through the slab, to its held back. For this record DFT relaxed all but the 60 held atoms of the slab's 123 (Si₄₅N₆₀H₁₈), in a periodic cell of 13.16 by 13.16 Å at 120° (1.50 nm²) that is 25 Å high. Any DFT that went into making the slab beforehand, as for its lattice constants, was done in our DFT code, another plane-wave PAW code.", "dft": "Plane-wave PAW DFT in VASP 6.6.1, with a cutoff of 500 eV, the Γ point alone, Gaussian smearing of 0.01 eV and a dipole correction. Each gas is one molecule in a box, at the same cutoff. The PAW datasets are VASP's C_GW_new, H_GW, N_GW_new, Si and Zr_sv_GW, whose projectors are applied in real space on slabs. Structures were converged on r²SCAN+rVV10's own forces, to 0.03 eV/Å unless a doubt says otherwise, by our optimiser, in which a learned potential only chooses the next point. Each energy is then a single point from a fresh start, with its total moment held at a whole number. Where a closed shell on a slab had orbitals that polarise easily, or a narrow gap, a start with opposed moments was tried too, and a triplet if that won, if the gap was narrow or, in r²SCAN+rVV10, if one atom had filled and empty levels close together. A molecule with a small gap was tried at other total moments. Other methods began from r²SCAN+rVV10's moments, and on a slab kept an open shell's total. The lowest state is given, and that search can miss a lower one. The values in HSE06-D3(BJ), rev-vdW-DF2 and RPBE are such single points on r²SCAN+rVV10's structures, and not those methods' own minima or saddles. RPBE has no dispersion term, so can put a state that dispersion binds, as it does a large adsorbed molecule, far too high. Short launches in RPBE start each run, seed its spins, and print the charges of r²SCAN+rVV10's orbitals, which they then hold still. Their energies and forces, of which VASP can warn, aren't used.", "search": "Paths were searched with the potential PET-MAD (PET-MAD-S 1.6, learned from r²SCAN without spin), with D3(BJ) added. From 12 choices of reacting atoms it relaxed 215 poses with the bonds half made, tried to climb from 32 of them to saddles, and drove the bonds from 20 other starts, and found 14 paths, repeats included. The choices were of these sorts: with the molecule's Zr brought to an N atom bonded to two Si, and its N to a Si atom bonded to three N, across the bond between those; with the molecule's Zr brought to an N atom bonded to two Si, and its N to a Si atom bonded to three N; with the molecule's Zr brought to an N atom bonded to three Si, and its N to a Si atom bonded to three N, across the bond between those; with the molecule's Zr brought to an N atom bonded to three Si, and its N to a Si atom bonded to three N. A second learned potential made 180 further searches for saddles and relaxed 200 poses of the adsorbed gas. The path that is given began as the second potential's proposal. 4 of the lowest paths were then tried in DFT. The record gives one that runs downhill from the gas if there is one, and otherwise the lowest, preferring those without side reactions. Each saddle has a negative curvature in DFT, and was followed down on both sides. A lower path, or another reaction altogether, may exist. Any barrier between the gas and the path's start wasn't searched for in DFT.", "zero_point_terms": "They are harmonic, from the vibrations of 16 atoms at and around the reacting bonds, with all the others held. Each is for r²SCAN+rVV10's own states, and needn't suit a method whose value is between others. None is given for a value whose free molecule isn't wholly among those atoms. DFT's are from central differences of 0.03 Å, which soften the turning of an X–H, so that a free H₂'s or HF's reads up to about 200i cm⁻¹. "}, "known_errors": ["This sort of step missed our check against measurements. Against 2 measured activation energies of water's and methanol's sticking on Si(001), with zero-point terms added, r²SCAN+rVV10 was off by 0.45 eV on average (123% of their mean size), and too low in each. On the same structures the error was 0.27 eV (74%) in HSE06-D3(BJ), 0.33 eV (92%) in rev-vdW-DF2, 0.15 eV (40%) in RPBE. An apparent activation energy of sticking is only a rough measure of the saddle's energy from the gas. No precursor was checked. These checks, and any counts of repeated searches, are from calculations in our DFT code, another code. On our DFT code's structures for 81 cases, VASP's barriers and energies differed from that code's by a mean 0.016 eV in r²SCAN+rVV10 (1.4% of their mean size), by 0.009 eV or less in HSE06-D3(BJ) and RPBE (under 1%), and by 0.031 eV in rev-vdW-DF2 (3%). In the 38 quickest of 64 cases that were repeated whole, r²SCAN+rVV10's values differed by a median 0.013 eV (1%). But three of those searches ended with another path or site, and had values up to fourfold, or 1.5 eV, apart.", "In 97 random steps of this kind, searched with one potential, a second search with twice the tries found a path more than 0.1 eV lower, or one with no barrier, in 16, where barriers averaged 0.9 eV. Three slower ones hadn't ended, and neither search can find a mechanism that wasn't among its routes.", "In our DFT code, a finer k-mesh moved barriers and reaction energies by under 0.01 eV on average (under 1%), and by 0.17 eV at most.", "Energies are electronic ones, extrapolated to no smearing, with no zero-point, thermal or entropy terms and no spin–orbit coupling. They hold for this slab and coverage, and the slab's size wasn't varied for this case."], "reacting_bonds": {"site_and_mechanism": "with the molecule's Zr brought to an N atom bonded to three Si, and its N to a Si atom bonded to three N, across the bond between those", "bonds_to_form": ["Zr124–N96", "N145–Si87"], "bonds_to_break": ["Zr124–N145"], "bonds_free_to_break_or_stay": ["N96–Si87"]}, "outcome": "One saddle was found on the path.", "values": [{"quantity": "barrier", "definition": "The energy of the saddle less that of the path's start.", "eV": {"r²SCAN+rVV10": 1.22, "HSE06-D3(BJ)": 1.22, "rev-vdW-DF2": 1.16, "RPBE": 1.13}, "agreement": "The slab's 3 methods with dispersion span 0.06 eV, or 5% of r²SCAN+rVV10's value.", "zero_point_term_to_add_eV": {"r²SCAN+rVV10": -0.02}}, {"quantity": "saddle's energy from the gas", "definition": "The energy of the saddle less that of the reactants apart. It's negative where the saddle lies below the gas's level.", "eV": {"r²SCAN+rVV10": -5.38, "HSE06-D3(BJ)": -5.74, "rev-vdW-DF2": -4.88, "RPBE": -1.57}, "agreement": "The slab's 3 methods with dispersion agree on the sign, and span 0.86 eV, or 16% of r²SCAN+rVV10's value. RPBE, without dispersion, has the same sign as r²SCAN+rVV10."}, {"quantity": "reverse barrier", "definition": "The energy of the saddle less that of the path's end.", "eV": {"r²SCAN+rVV10": 0.38, "HSE06-D3(BJ)": 0.4, "rev-vdW-DF2": 0.43, "RPBE": 0.19}, "agreement": "The slab's 3 methods with dispersion span 0.05 eV, or 13% of r²SCAN+rVV10's value.", "zero_point_term_to_add_eV": {"r²SCAN+rVV10": 0.01}}, {"quantity": "adsorption energy", "definition": "The energy of the path's start less that of the reactants apart. It's negative where the gas binds. In that state Si87–N145 formed already, though none of the step's bonds has parted. Only places near the reacting sites were searched.", "eV": {"r²SCAN+rVV10": -6.61, "HSE06-D3(BJ)": -6.96, "rev-vdW-DF2": -6.03, "RPBE": -2.69}, "agreement": "The slab's 3 methods with dispersion agree on the sign, and span 0.93 eV, or 14% of r²SCAN+rVV10's value. RPBE, without dispersion, has the same sign as r²SCAN+rVV10."}, {"quantity": "reaction energy"}], "rate_constants": {"about": "log₁₀ of rates in s⁻¹ over one saddle at one site, by harmonic transition-state theory. Each takes its method's energies, and r²SCAN+rVV10's quantum vibrations of the atoms that the zero-point terms cover, with those under 50 cm⁻¹ raised to that. The spread is that of the methods with dispersion. It isn't the whole error, since tunnelling, other paths, anharmonic motion and the other atoms' entropy are left out. None is given where a barrier is too low for the theory, or from a molecule that the method binds by under 3kT. They haven't been checked against measurements, and aren't rates of growth or etching.", "tables": [{"of": "From the path's start over the saddle. The molecule can desorb instead, so this doesn't rank gases by how readily they react.", "rates": [{"celsius": 100, "log10_per_second": {"r²SCAN+rVV10": -3.7, "HSE06-D3(BJ)": -3.7, "rev-vdW-DF2": -2.8, "RPBE": -2.4}, "spread_in_decades": 0.9}, {"celsius": 200, "log10_per_second": {"r²SCAN+rVV10": -0.3, "HSE06-D3(BJ)": -0.2, "rev-vdW-DF2": 0.4, "RPBE": 0.8}, "spread_in_decades": 0.7}, {"celsius": 300, "log10_per_second": {"r²SCAN+rVV10": 2.0, "HSE06-D3(BJ)": 2.0, "rev-vdW-DF2": 2.6, "RPBE": 2.8}, "spread_in_decades": 0.6}, {"celsius": 400, "log10_per_second": {"r²SCAN+rVV10": 3.6, "HSE06-D3(BJ)": 3.6, "rev-vdW-DF2": 4.1, "RPBE": 4.3}, "spread_in_decades": 0.5}]}, {"of": "Backwards from the path's end over the saddle.", "rates": [{"celsius": 100, "log10_per_second": {"r²SCAN+rVV10": 7.2, "HSE06-D3(BJ)": 6.8, "rev-vdW-DF2": 6.4, "RPBE": 9.7}, "spread_in_decades": 0.8}, {"celsius": 200, "log10_per_second": {"r²SCAN+rVV10": 8.3, "HSE06-D3(BJ)": 8.0, "rev-vdW-DF2": 7.7, "RPBE": 10.2}, "spread_in_decades": 0.6}, {"celsius": 300, "log10_per_second": {"r²SCAN+rVV10": 9.0, "HSE06-D3(BJ)": 8.8, "rev-vdW-DF2": 8.5, "RPBE": 10.6}, "spread_in_decades": 0.5}, {"celsius": 400, "log10_per_second": {"r²SCAN+rVV10": 9.5, "HSE06-D3(BJ)": 9.3, "rev-vdW-DF2": 9.1, "RPBE": 10.9}, "spread_in_decades": 0.4}]}]}, "notes": ["HSE06-D3(BJ)'s exact exchange is on VASP's coarser grid (PRECFOCK = Fast). "], "states": {"about": "All of these are r²SCAN+rVV10's, unless a key names another method. An atom's number is its place in the cell, and a bonded neighbour is any atom within about 1.3 times the sum of the covalent radii, which at a saddle can be a mere contact. Energies count from the surface before the step, with any arriving gas far away. An imaginary wavenumber is from DFT's curvature along a direction that the optimiser's model gave, so its size is roughly a lower limit. A slab's gap and edges are those of the whole thin slab at its k-points, surface states and underside included, so they aren't the material's own. Where a molecule has no bound empty level, its LUMO is a state of its box. The dipole is the whole cell's, and is positive where its positive end is on top. Bader's charges are from VASP's smooth valence density, in basins that critic2 found, and in tests lay up to 0.23 e from those of our DFT code (about 6% of Si's, and 10% of H's). Bader's charges are left out where their basins were doubtful, and on a slab with covalent bonds between like atoms, where their signs can mislead. Hirshfeld's are on another scale, and are usually several times smaller. ", "in_order": [{"state": "the surface before the step", "is": "a minimum", "lengths_Å": {"N96–Si87": 1.74}, "bonded_neighbours_Å": {"Si87": "N98 1.60, N81 1.70, N96 1.74", "N96": "Si93 1.74, Si87 1.74, Si90 1.74"}, "bader_charges_e": {"Si87": 2.91, "N96": -2.29}, "hirshfeld_charges_e": {"Si87": 0.55, "N96": -0.31}, "gap_eV": {"r²SCAN+rVV10": 2.87, "HSE06-D3(BJ)": 3.77}, "band_edges_from_the_vacuum_eV": {"r²SCAN+rVV10": {"highest_filled": -6.21, "lowest_empty": -3.34}, "HSE06-D3(BJ)": {"highest_filled": -6.76, "lowest_empty": -2.99}}, "dipole_e_Å": -1.16}, {"state": "the arriving gas", "is": "a molecule of ZrC₁₁H₂₃N₃", "lengths_Å": {"Zr124–N145": 2.07}, "bonded_neighbours_Å": {"Zr124": "N136 2.06, N154 2.06, N145 2.07, C128 2.54, C129 2.56, C127 2.57, C126 2.59, C125 2.59", "N145": "C144 1.44, C146 1.45, Zr124 2.07"}, "hirshfeld_charges_e": {"N145": -0.27}, "homo_lumo_gap_eV": {"r²SCAN+rVV10": 3.53, "HSE06-D3(BJ)": 4.4}}, {"state": "the path's start", "is": "a minimum", "energy_eV": -6.61, "lengths_Å": {"Zr124–N96": 2.18, "N145–Si87": 1.87, "Zr124–N145": 2.31, "N96–Si87": 1.82}, "bonded_neighbours_Å": {"Si87": "N98 1.63, N81 1.73, N96 1.82, N145 1.87", "N96": "Si87 1.82, Si90 1.82, Si93 1.82, Zr124 2.18", "Zr124": "N96 2.18, N154 2.29, N136 2.30, N145 2.31, C128 2.55, C129 2.55, C127 2.56, C126 2.57, C125 2.57, C153 2.88", "N145": "C146 1.49, C144 1.49, Si87 1.87, Zr124 2.31"}, "hirshfeld_charges_e": {"Si87": 0.43, "N96": -0.35, "N145": -0.15}, "gap_eV": {"r²SCAN+rVV10": 1.85, "HSE06-D3(BJ)": 2.73}, "dipole_e_Å": 0.67, "other_bonds_since_the_reactants": "Si90–N154 and Si93–N136 formed"}, {"state": "the saddle", "is": "a saddle", "energy_eV": -5.38, "lengths_Å": {"Zr124–N96": 2.28, "N145–Si87": 1.78, "Zr124–N145": 3.34, "N96–Si87": 1.84}, "angles_deg": {"N145–Zr124–N96": 55, "Si87–N96–Zr124": 119, "Zr124–N145–Si87": 82, "N96–Si87–N145": 98}, "bonded_neighbours_Å": {"Si87": "N98 1.64, N81 1.77, N145 1.78, N96 1.84", "N96": "Si93 1.80, Si90 1.81, Si87 1.84, Zr124 2.28", "Zr124": "H157 2.12, H143 2.34, N136 2.22, N154 2.24, N96 2.28, C129 2.48, C128 2.50, C125 2.55, C153 2.58, C127 2.60, C126 2.62, C137 2.73, Si93 2.77", "N145": "C146 1.46, C144 1.46, Si87 1.78"}, "bader_charges_e": {"Si87": 3.05, "N96": -2.24, "Zr124": 2.25, "N145": -1.5, "sum over the atoms from the gas": -0.18}, "hirshfeld_charges_e": {"Si87": 0.44, "N96": -0.35, "N145": -0.15}, "gap_eV": {"r²SCAN+rVV10": 1.13, "HSE06-D3(BJ)": 2.0}, "dipole_e_Å": 0.64, "other_bonds_since_the_reactants": "Si90–N154, Si93–N136, Zr124–C137, Zr124–H143, Zr124–C153 and Zr124–H157 formed"}, {"state": "the path's end", "is": "a minimum", "lengths_Å": {"Zr124–N96": 2.41, "N145–Si87": 1.73, "Zr124–N145": 4.19, "N96–Si87": 1.85}, "bonded_neighbours_Å": {"Si87": "N98 1.65, N145 1.73, N81 1.78, N96 1.85", "N96": "Si93 1.78, Si90 1.81, Si87 1.85, Zr124 2.41", "Zr124": "H157 2.07, H143 2.28, N154 2.24, N136 2.26, N103 2.30, N96 2.41, C153 2.49, C129 2.53, C125 2.53, C126 2.54, C128 2.55, C127 2.55, C137 2.71, Si93 2.64", "N145": "C146 1.45, C144 1.45, Si87 1.73"}, "bader_charges_e": {"Si87": 3.07, "N96": -2.23, "Zr124": 2.21, "N145": -1.55, "sum over the atoms from the gas": -0.25}, "hirshfeld_charges_e": {"Si87": 0.44, "N96": -0.34, "N145": -0.16}, "gap_eV": {"r²SCAN+rVV10": 1.61, "HSE06-D3(BJ)": 2.47}, "dipole_e_Å": 0.44, "other_bonds_since_the_reactants": "Si90–N154, Si93–Zr124, Si93–N136, N103–Zr124, Zr124–C137, Zr124–H143, Zr124–C153 and Zr124–H157 formed"}]}, "structures": {"about": "Positions in Å of the reacting groups and the atoms that hold them, with the vacuum along +z. The slab is periodic in its plane, so two bonded atoms may be printed a cell apart. The minima and saddles are r²SCAN+rVV10's.", "the path's start": "N81 8.60 5.21 11.58; Si87 7.97 5.98 12.99; Si90 10.57 7.71 12.97; Si93 7.78 9.10 12.98; N96 8.77 7.60 13.23; N98 6.34 6.10 12.99; N103 8.70 10.44 12.99; Zr124 8.78 7.62 15.42; C125 7.65 7.58 17.72; C126 8.45 8.74 17.70; C127 9.80 8.33 17.66; C128 9.84 6.92 17.63; C129 8.50 6.46 17.67; H130 6.57 7.55 17.77; H131 8.11 9.77 17.73; H132 10.66 8.99 17.65; H133 10.72 6.31 17.58; H134 8.18 5.43 17.69; C135 5.94 8.20 15.08; N136 7.11 9.04 14.74; C137 6.89 10.41 15.28; H138 6.16 7.13 14.93; H139 5.64 8.41 16.11; H140 5.10 8.42 14.42; H141 6.60 10.34 16.33; H142 6.09 10.89 14.71; H143 7.80 11.00 15.16; C144 9.65 4.84 15.09; N145 8.34 5.45 14.74; C146 7.25 4.59 15.27; H147 9.67 4.60 16.16; H148 9.80 3.92 14.52; H149 10.48 5.50 14.80; H150 6.32 5.15 15.34; H151 7.08 3.75 14.60; H152 7.53 4.20 16.25; C153 10.66 9.77 15.05; N154 10.85 8.33 14.72; C155 12.12 7.82 15.29; H156 11.30 10.02 15.90; H157 9.62 9.99 15.31; H158 10.89 10.42 14.21; H159 12.96 8.32 14.80; H160 12.15 8.02 16.36; H161 12.20 6.75 15.09", "the saddle": "N81 8.61 5.23 11.61; Si87 8.01 5.98 13.10; Si90 10.57 7.74 12.94; Si93 7.70 9.01 12.91; N96 8.80 7.64 13.28; N98 6.38 6.16 12.97; N103 8.68 10.34 13.04; Zr124 8.92 8.58 15.35; C125 7.82 8.50 17.65; C126 8.86 9.44 17.83; C127 10.09 8.76 17.67; C128 9.81 7.41 17.38; C129 8.41 7.24 17.37; H130 6.76 8.71 17.73; H131 8.74 10.49 18.05; H132 11.07 9.21 17.74; H133 10.54 6.64 17.18; H134 7.87 6.32 17.17; C135 5.72 8.20 15.02; N136 6.89 9.02 14.58; C137 6.87 10.36 15.18; H138 5.75 7.25 14.47; H139 5.77 8.03 16.09; H140 4.81 8.73 14.75; H141 6.19 10.39 16.03; H142 6.64 11.15 14.45; H143 7.89 10.66 15.57; C144 9.62 4.79 15.18; N145 8.35 5.35 14.73; C146 7.26 4.58 15.33; H147 9.68 4.87 16.27; H148 9.69 3.73 14.92; H149 10.46 5.30 14.70; H150 6.29 5.03 15.08; H151 7.26 3.54 14.99; H152 7.39 4.56 16.42; C153 11.02 9.99 14.83; N154 11.02 8.55 14.56; C155 12.17 7.86 15.21; H156 11.91 10.27 15.40; H157 10.17 10.29 15.53; H158 10.89 10.62 13.97; H159 13.07 8.05 14.62; H160 12.31 8.25 16.22; H161 12.00 6.79 15.22"}, "run_times": ["search for the step's paths with the learned potential PET-MAD and D3(BJ) (161 atoms): 9,696 s on 16 vCPUs (AMD EPYC).", "first guesses at the step's saddles with the learned potential PET-MAD and D3(BJ) (161 atoms): 835 s on 16 vCPUs (AMD EPYC).", "searches for saddles and their ends with a learned potential, and not DFT, 3 runs (161 atoms): 32 to 1,090 s each on one shared H100.", "turning groups about their bonds, with no energies: 5 s on 4 vCPUs (AMD EPYC).", "relaxations with a learned potential, and not DFT, 2 runs (161 atoms): 43 to 54 s each on one shared H100.", "checks of the proposed structures with the learned potential PET-MAD and D3(BJ), 2 runs (161 atoms): 32 to 720 s each on 8 vCPUs (AMD EPYC).", "r²SCAN+rVV10 relaxation in VASP, with the learned potential PET-MAD choosing the steps, 6 runs (123 to 161 atoms): 368 to 853 s each on 32 vCPUs (AMD EPYC, Intel Xeon).", "r²SCAN+rVV10 single point in VASP, after a rough start in RPBE, 9 runs (123 to 161 atoms): 283 to 2,021 s each on 32 vCPUs (AMD EPYC, Intel Xeon).", "r²SCAN+rVV10 relaxation of a molecule in VASP, with the learned potential PET-MAD choosing the steps (38 atoms): 7,371 s on 8 vCPUs (AMD EPYC).", "r²SCAN+rVV10 single point of a molecule in VASP, after a rough start in RPBE (38 atoms): 774 s on 8 vCPUs (AMD EPYC).", "r²SCAN+rVV10 search for saddles and their ends in VASP, with the learned potential PET-MAD choosing the steps (161 atoms): 5,079 s on 32 vCPUs (AMD EPYC).", "search for the lowest product with the learned potential PET-MAD and D3(BJ) (161 atoms): 563 s on 16 vCPUs (Intel Xeon).", "rev-vdW-DF2 single point of a molecule in VASP, after a rough start in RPBE (38 atoms): 1,872 s on 8 vCPUs (Intel Xeon).", "RPBE single point of a molecule in VASP, after a rough start in RPBE (38 atoms): 665 s on 8 vCPUs (AMD EPYC).", "HSE06-D3(BJ) single point of a molecule in VASP, after a rough start in RPBE (38 atoms): 279 s on 8 vCPUs (AMD EPYC).", "rev-vdW-DF2 single point in VASP, after a rough start in RPBE, 4 runs (123 to 161 atoms): 155 to 780 s each on 16 vCPUs (AMD EPYC, Intel Xeon).", "RPBE single point in VASP, after a rough start in RPBE, 4 runs (123 to 161 atoms): 122 to 564 s each on 16 vCPUs (AMD EPYC, Intel Xeon).", "HSE06-D3(BJ) single point in VASP, after a rough start in RPBE, 4 runs (123 to 161 atoms): 502 to 1,593 s each on 32 vCPUs (AMD EPYC, Intel Xeon).", "r²SCAN+rVV10 force constants by finite differences in VASP, 4 runs (123 to 161 atoms): 3,551 to 12,327 s each on 32 vCPUs (AMD EPYC).", "r²SCAN+rVV10 force constants by finite differences in VASP (38 atoms): 10,396 s on 8 vCPUs (AMD EPYC)."]}